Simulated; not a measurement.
{"material": "amorphous SiO₂/largely crystalline HfO₂ with an oxide layer of 50% Tb and 50% Tm", "family": "dipole layers between amorphous silica and largely crystalline hafnia", "design": {"dopant": "Tb", "codopant": "Tm", "share": 50}, "added_cations_1e14_per_cm2": {"Tb": 3.63, "Tm": 3.63}, "method": "Learned potentials made this structure. NEP89 quenched the two films, and PET-MAD relaxed them, and then, with every mass set to 25 u, melted the middle of the stack at 5000 K, held it at 3200 K for 4.5 ps, cooled it to 1400 K in 9 ps and then to 100 K, and relaxed it. r²SCAN in our DFT code at 500 eV (PAW, Γ point, dipole correction) then relaxed it for up to 12 steps, towards 0.12 eV/Å. Atoms tagged 0 stayed where the potentials put them, and those tagged 2 moved as one body. The undoped stacks' and crystalline oxides' values were calculated beforehand in our DFT code, with the same PAW files. A threshold shift is the vacuum step of a blank, which is the same stack with a layer of HfO₂, less this stack's. The learned potential is poor for open 4f shells, so it melted Y in place of Tb, and only the DFT relaxation tells the two apart. There Tb is trivalent, with its 4f electrons held in the core, so their levels are left out of the gap. The learned potential is poor for open 4f shells, so it melted Lu in place of Tm, and only the DFT relaxation tells the two apart. There Tm is trivalent, with its 4f electrons held in the core, so their levels are left out of the gap.", "check_against_measurements": "This method missed its check: for six elements, differences between mean shifts were 0.32 V off, where 0.25 was allowed and predicting no change gives 0.44. That supports a large change's direction, and not its size. The other quantities are unchecked. No measured shift was compared for Tb. No measured shift was compared for Tm.", "limits": "There is no silicon channel, gate metal or fixed charge, and the layer was put at the interface by hand. The potentials have no explicit long-range electrostatics. PET-MAD's energies favour large dipoles more than r²SCAN's do, so it probably exaggerates differences between layers. The slab's free faces can set its gap. The melt's height is fixed by an assumed volume for each oxide, which the added thickness mostly repeats.", "note": "This is one small glass. Its step scatters from glass to glass by 0.6 to 1.2 V, depending on the layer, so only the mean of many is a prediction. A state's shares are as our DFT code divides it among the atoms, and another division would give other shares.", "caution": "Some of these results are doubtful; see the notes after them.", "zero_of_the_shifts": "The blank only adds HfO₂ to HfO₂, which should shift nothing, yet its vacuum step lies 0.26 ± 0.05 V from that of the stack with no layer, for an unknown cause. So the zero of these shifts is unsure by about that much, and those from the blank were mostly more negative than the measured ones.", "threshold_shift_of_all_cells_V": {"mean": -0.295, "standard_error": 0.077, "cells": 128, "mean_from_the_stack_with_no_layer": -0.03}, "r2SCAN": {"vacuum_step_hafnia_less_silica_eV": -0.882, "slab_gap_eV": 4.301, "highest_filled_state_shares": {"O": 0.95, "Si": 0.0, "Hf": 0.03, "Tb": 0.01, "Tm": 0.0}, "lowest_empty_state_shares": {"O": 0.47, "Si": 0.02, "Hf": 0.48, "Tb": 0.02, "Tm": 0.01}, "threshold_shift_V": -0.125, "largest_force_left_eV_per_angstrom": 0.266, "dopants": {"Tb": {"effective_coordination_number": 5.12, "oxygen_bond_angstrom": 2.271, "share_of_its_oxygens_on_Si": 0.48, "share_of_its_oxygens_on_Hf": 0.52}, "Tm": {"effective_coordination_number": 5.8, "oxygen_bond_angstrom": 2.228, "share_of_its_oxygens_on_Si": 0.43, "share_of_its_oxygens_on_Hf": 0.57}}, "Si_O_Si_bridges": 42, "oxygens_on_one_Si": 12, "O_O_bonds": 0}, "structure_from_the_learned_potentials": {"cell_angstrom": [10.5, 10.5, 29.0], "elements": "O Si O Si O O O O O O Si O Si O O O O Si O Si O O O Si O O Si O O O O Si Si Si O O Si O Si O O O O O O O Si Si Si O Si O Si Si O Si O O O O Si O Si Si O O O O O O Si O O Hf O O Hf Hf Hf Hf O Hf O O Hf O Hf Hf Hf Hf O Hf O O O Hf O O Hf Hf O O O O O O O O O O O Hf Hf O O O O O Hf O Hf Hf O Hf Hf O O O Hf O O O O O O O Hf O O O O O O O O O O Tb O Tb O Tm O O O O Tm O Tm Tb O O Tm Tb", "tags": "01110011101001001010010001100110000011100011000111010000011110111111101121121222211212222111122112211222212212121121222121121112222112111112121111111111111111111111", "positions_angstrom": [[3.092, 1.121, 7.535], [2.083, 8.798, 13.265], [5.348, 6.263, 9.642], [5.466, 7.802, 10.17], [2.183, 6.984, 5.744], [3.866, 6.94, 7.784], [1.795, 2.364, 9.35], [10.49, 7.306, 10.446], [4.197, 0.534, 10.686], [9.058, 6.115, 8.453], [3.24, 9.797, 10.414], [5.565, 9.463, 7.376], [1.804, 0.98, 8.5], [0.498, 4.81, 9.584], [3.583, 2.873, 5.721], [0.832, 9.074, 6.382], [6.409, 9.311, 15.914], [8.568, 6.41, 6.942], [1.996, 10.182, 9.438], [7.041, 9.083, 7.938], [3.903, 4.361, 8.018], [1.033, 7.563, 12.932], [1.005, 6.893, 8.055], [4.42, 4.039, 6.504], [9.868, 6.897, 6.053], [5.46, 7.664, 11.845], [8.348, 9.267, 13.575], [9.535, 0.22, 5.374], [8.294, 2.97, 8.003], [7.426, 1.351, 16.214], [4.062, 8.527, 9.86], [8.001, 0.454, 5.907], [0.483, 0.132, 6.109], [3.167, 1.306, 5.93], [6.786, 10.088, 5.169], [8.024, 4.979, 6.32], [3.297, 4.298, 11.458], [6.613, 5.436, 12.466], [8.174, 4.889, 12.166], [7.524, 7.674, 7.184], [7.779, 2.079, 5.728], [0.487, 0.898, 7.556], [6.725, 8.659, 9.525], [9.178, 6.199, 12.338], [7.997, 10.326, 7.436], [5.934, 3.531, 6.71], [3.774, 6.914, 6.14], [8.387, 2.901, 9.705], [0.839, 3.358, 10.182], [2.543, 9.409, 11.828], [7.532, 3.424, 6.652], [4.266, 3.033, 11.641], [3.947, 5.738, 8.891], [5.308, 9.598, 5.779], [4.627, 8.132, 5.428], [0.841, 7.464, 6.531], [4.285, 0.281, 5.362], [7.333, 1.847, 10.239], [7.22, 10.268, 13.004], [4.653, 0.392, 13.369], [7.691, 10.268, 16.209], [4.343, 5.45, 5.676], [0.004, 6.286, 9.175], [5.22, 6.257, 12.739], [9.927, 2.558, 10.211], [8.373, 4.152, 13.598], [1.741, 3.61, 11.587], [3.05, 5.256, 10.137], [9.458, 8.886, 12.447], [1.712, 0.873, 5.297], [10.166, 7.472, 12.03], [8.168, 4.285, 10.67], [3.652, 3.191, 21.824], [9.055, 10.169, 19.599], [4.976, 1.628, 19.922], [8.852, 8.437, 23.779], [1.317, 8.622, 18.346], [10.149, 3.186, 23.407], [2.238, 8.439, 22.306], [4.901, 3.187, 23.409], [6.372, 10.187, 22.017], [6.454, 4.927, 18.113], [7.775, 1.358, 20.013], [8.901, 6.686, 21.821], [3.313, 3.02, 16.323], [8.852, 1.439, 23.779], [10.149, 6.686, 23.407], [10.15, 10.186, 23.408], [7.486, 1.436, 22.303], [0.64, 0.148, 15.74], [2.496, 10.241, 18.491], [3.815, 3.309, 19.733], [10.254, 1.348, 19.954], [8.901, 10.185, 21.822], [3.603, 8.439, 23.782], [3.653, 6.669, 19.627], [0.051, 10.379, 17.803], [3.602, 4.943, 23.783], [2.236, 4.94, 22.307], [0.882, 4.822, 17.734], [1.483, 10.185, 13.923], [0.793, 4.937, 23.829], [3.602, 1.44, 23.782], [8.852, 4.938, 23.78], [1.124, 6.688, 22.018], [2.34, 3.253, 18.275], [8.903, 3.187, 21.821], [6.046, 8.436, 23.827], [10.16, 5.138, 19.378], [6.374, 3.186, 22.018], [4.929, 3.15, 17.638], [4.9, 10.186, 23.408], [1.279, 1.461, 18.595], [7.72, 8.52, 20.145], [6.045, 1.436, 23.83], [7.736, 3.323, 18.18], [1.123, 3.187, 22.02], [1.124, 10.189, 22.019], [7.487, 4.936, 22.304], [10.341, 2.942, 17.977], [2.236, 1.438, 22.308], [8.838, 6.67, 19.735], [10.105, 8.291, 19.358], [7.486, 8.437, 22.304], [4.03, 10.254, 19.758], [2.55, 4.964, 20.243], [2.38, 8.315, 20.154], [3.652, 10.188, 21.824], [4.9, 6.686, 23.407], [6.373, 6.686, 22.017], [3.652, 6.69, 21.823], [7.722, 4.9, 20.171], [2.052, 1.393, 16.515], [0.794, 8.437, 23.831], [7.575, 6.623, 18.156], [5.233, 10.276, 18.153], [9.097, 3.18, 19.672], [2.029, 6.658, 18.134], [10.05, 5.075, 16.375], [0.794, 1.436, 23.831], [1.559, 8.59, 16.344], [6.045, 4.936, 23.829], [4.89, 8.343, 19.867], [2.488, 1.551, 20.224], [7.963, 9.951, 17.825], [4.734, 6.832, 17.629], [5.003, 4.995, 19.572], [8.862, 3.197, 16.006], [8.926, 9.814, 15.104], [2.917, 1.458, 12.923], [3.843, 5.472, 12.478], [6.374, 1.53, 18.282], [6.878, 4.718, 16.168], [2.477, 4.833, 16.22], [7.58, 7.919, 13.977], [3.463, 2.756, 14.437], [5.486, 9.058, 13.986], [3.327, 8.249, 14.132], [7.408, 5.926, 14.646], [5.916, 1.296, 11.735], [5.319, 6.62, 14.317], [10.19, 1.717, 15.22], [6.233, 8.412, 18.226], [3.148, 6.922, 16.046]]}, "structure_after_r2SCAN": {"cell_angstrom": [10.5, 10.5, 29.0], "elements": "O Si O Si O O O O O O Si O Si O O O O Si O Si O O O Si O O Si O O O O Si Si Si O O Si O Si O O O O O O O Si Si Si O Si O Si Si O Si O O O O Si O Si Si O O O O O O Si O O Hf O O Hf Hf Hf Hf O Hf O O Hf O Hf Hf Hf Hf O Hf O O O Hf O O Hf Hf O O O O O O O O O O O Hf Hf O O O O O Hf O Hf Hf O Hf Hf O O O Hf O O O O O O O Hf O O O O O O O O O O Tb O Tb O Tm O O O O Tm O Tm Tb O O Tm Tb", "tags": "01110011101001001010010001100110000011100011000111010000011110111111101121121222211212222111122112211222212212121121222121121112222112111112121111111111111111111111", "positions_angstrom": [[3.092, 1.121, 7.535], [1.801, 8.857, 13.028], [5.368, 6.244, 9.586], [5.455, 7.786, 10.105], [2.183, 6.984, 5.744], [3.866, 6.94, 7.784], [1.75, 2.267, 9.471], [10.505, 7.219, 10.406], [3.94, 0.555, 10.571], [9.058, 6.115, 8.453], [3.151, 9.708, 10.248], [5.565, 9.463, 7.376], [1.804, 0.98, 8.5], [0.493, 4.724, 9.392], [3.583, 2.873, 5.721], [0.832, 9.074, 6.382], [6.069, 9.243, 15.523], [8.568, 6.41, 6.942], [1.914, 10.073, 9.27], [7.041, 9.083, 7.938], [3.903, 4.361, 8.018], [0.759, 7.592, 12.906], [1.005, 6.893, 8.055], [4.42, 4.039, 6.504], [9.868, 6.897, 6.053], [5.262, 7.659, 11.754], [8.034, 9.239, 13.192], [9.535, 0.22, 5.374], [8.294, 2.97, 8.003], [6.85, 1.373, 15.616], [4.127, 8.584, 9.678], [8.001, 0.454, 5.907], [0.483, 0.132, 6.109], [3.167, 1.306, 5.93], [6.786, 10.088, 5.169], [8.024, 4.979, 6.32], [3.168, 4.377, 11.416], [6.365, 5.42, 12.274], [7.926, 4.95, 12.117], [7.524, 7.674, 7.184], [7.779, 2.079, 5.728], [0.487, 0.898, 7.556], [6.75, 8.629, 9.514], [8.977, 6.218, 12.195], [7.997, 10.326, 7.436], [5.934, 3.531, 6.71], [3.774, 6.914, 6.14], [8.308, 2.891, 9.698], [0.749, 3.345, 10.15], [2.419, 9.151, 11.567], [7.532, 3.424, 6.652], [4.148, 3.117, 11.39], [3.947, 5.738, 8.891], [5.308, 9.598, 5.779], [4.627, 8.132, 5.428], [0.841, 7.464, 6.531], [4.285, 0.281, 5.362], [7.263, 1.796, 10.146], [6.913, 10.244, 12.643], [4.382, 0.508, 13.18], [7.247, 10.328, 15.744], [4.343, 5.45, 5.676], [0.012, 6.234, 9.13], [5.08, 6.262, 12.729], [9.846, 2.557, 10.22], [8.151, 4.255, 13.544], [1.612, 3.709, 11.529], [2.978, 5.382, 10.114], [9.23, 8.898, 12.147], [1.712, 0.873, 5.297], [9.967, 7.455, 11.907], [8.034, 4.249, 10.652], [2.99, 3.296, 21.224], [8.487, 10.309, 19.086], [4.333, 1.699, 19.334], [8.191, 8.543, 23.178], [0.717, 8.729, 17.746], [9.488, 3.291, 22.806], [1.576, 8.544, 21.705], [4.24, 3.292, 22.808], [5.711, 10.292, 21.416], [5.801, 5.02, 17.576], [7.14, 1.443, 19.478], [8.24, 6.791, 21.22], [2.732, 3.15, 15.774], [8.19, 1.545, 23.178], [9.487, 6.791, 22.806], [9.489, 10.291, 22.807], [6.824, 1.542, 21.702], [0.139, 0.225, 15.176], [1.89, 10.351, 17.879], [3.192, 3.396, 19.165], [9.632, 1.499, 19.349], [8.24, 10.291, 21.221], [2.942, 8.545, 23.182], [3.052, 6.737, 19.084], [-0.519, 10.494, 17.218], [2.941, 5.048, 23.182], [1.575, 5.045, 21.706], [0.294, 4.969, 17.198], [1.157, 10.31, 13.425], [0.132, 5.042, 23.228], [2.941, 1.545, 23.181], [8.191, 5.044, 23.179], [0.462, 6.794, 21.417], [1.722, 3.386, 17.71], [8.241, 3.292, 21.22], [5.384, 8.541, 23.226], [9.554, 5.238, 18.844], [5.713, 3.291, 21.417], [4.327, 3.299, 17.123], [4.239, 10.291, 22.807], [0.675, 1.587, 17.987], [7.083, 8.565, 19.538], [5.383, 1.542, 23.229], [7.115, 3.371, 17.654], [0.462, 3.292, 21.419], [0.462, 10.294, 21.418], [6.826, 5.042, 21.703], [9.744, 3.096, 17.366], [1.574, 1.543, 21.707], [8.236, 6.785, 19.122], [9.488, 8.397, 18.748], [6.824, 8.542, 21.703], [3.396, 10.324, 19.166], [1.88, 5.065, 19.638], [1.751, 8.433, 19.558], [2.99, 10.293, 21.223], [4.238, 6.791, 22.806], [5.711, 6.792, 21.416], [2.991, 6.795, 21.222], [7.066, 5.069, 19.53], [1.495, 1.534, 15.943], [0.133, 8.542, 23.23], [7.093, 6.712, 17.372], [4.621, 10.333, 17.57], [8.484, 3.314, 19.086], [1.487, 6.754, 17.56], [9.334, 5.391, 15.944], [0.133, 1.541, 23.23], [0.97, 8.655, 15.766], [5.383, 5.041, 23.228], [4.258, 8.429, 19.297], [1.836, 1.649, 19.63], [7.395, 10.148, 17.38], [4.256, 6.761, 17.18], [4.38, 5.053, 19.117], [8.27, 3.161, 15.48], [8.537, 9.833, 14.746], [2.644, 1.465, 12.492], [3.666, 5.484, 12.51], [5.763, 1.601, 17.73], [6.304, 4.736, 15.678], [1.792, 4.913, 15.629], [7.328, 7.882, 13.618], [3.061, 2.919, 13.936], [5.142, 9.084, 13.621], [3.035, 8.445, 13.956], [7.52, 6.22, 14.981], [5.7, 1.419, 11.566], [5.045, 6.794, 14.238], [9.639, 1.742, 14.624], [5.68, 8.499, 17.707], [2.715, 6.924, 15.539]]}, "notes_on_the_results": {"known_limit": "Where our DFT code holds a lanthanide's 4f shell in the core, it uses pslibrary's PAW files with an added f projector. That projector was set by agreement with VASP, so a repeat in VASP isn't wholly independent. "}, "run_times": ["melt and quench of 2 cells with the learned potential PET-MAD, 64 runs (164 atoms): 1,967 to 5,433 s each on 4 vCPUs (AMD EPYC, Intel Xeon).", "r²SCAN relaxation in our DFT code, 128 runs (164 atoms): 155 to 978 s each on 16 vCPUs (AMD EPYC, Intel Xeon).", "HSE06 single point in our DFT code, 4 runs (164 atoms): 608 to 1,750 s each on 16 vCPUs (AMD EPYC, Intel Xeon)."]}